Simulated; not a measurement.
{"formula": "Rb4NaPa3Te8", "space_group": "R-3m", "property": "magnetic ground state among collinear orders", "method": {"name": "r²SCAN+rVV10", "program": "dft", "known_error": "On compounds of Ce, Yb and the actinides in our tests, it told rightly whether a magnet has a net moment or is an antiferromagnet in 29 of 41, and gave moments to 30 of 43 that have no magnetic order. Its competing phases and elements may have used any of our builds. Put on one zero, their energies agreed within 0.13 meV per atom in nine of ten, but about one magnetic run in fifty ended in another state."}, "notes": ["The moments are spins alone, and a site's is that within a sphere whose radius is about 0.4 of its atom's shortest bond.", "A label such as Te2 counts that element's sites, in the structure's order.", "The values with spin–orbit coupling rest on a further run, with no atom moved and the spins started along c. All the others leave it out.", "Few compounds of Pa have been made, so a missing competing phase is likelier than usual.", "A partly filled 5f shell has several states in r²SCAN, and a calculation can end in one that is up to 0.1 eV per atom above the lowest, with another gap and another ranking of the magnetic orders.", "The moments on protactinium are the spins alone, without the orbital moment, which opposes the spin and is usually as large or larger. The real moments on protactinium, and their order, may be quite different, or they may vanish."], "caution": "Some of these results are doubtful; see the notes after them.", "structure": {"cell": {"a": 9.163, "c": 25.26}, "sites": [["Rb", "3a", 0, 0, 0], ["Rb", "9e", 0.5, 0, 0], ["Na", "3b", 0, 0, 0.5], ["Pa", "9d", 0.5, 0, 0.5], ["Te", "6c", 0, 0, 0.2357], ["Te", "18h", 0.1614, 0.8386, 0.0989]], "relaxed_in": "r²SCAN+rVV10", "starting_structure": "a calculated one from the Alexandria database"}, "values": {"magnetic_order": "antiferromagnetic", "kind_of_order_is_decided_in_this_method": true, "net_moment_μB_per_formula_unit": 0.0, "site_moments_μB": {"Pa": [1.35, -1.35, 1.22, -1.22], "Te2": [0.03, -0.03, 0.0]}, "with_spin_orbit": {"sizes_of_spin_moments_μB": {"Pa": {"from": 1.11, "to": 1.22}}}, "without_it_on_the_same_k_points": {"sizes_of_spin_moments_μB": {"Pa": {"from": 1.22, "to": 1.35}}}, "list_of_orders": [{"order": "parallel spins", "energy_meV_per_magnetic_atom": 0}, {"order": "spins opposed in none of the Pa–Pa pairs at 4.55 Å and all at 8.87 Å", "energy_meV_per_magnetic_atom": 0.4}, {"order": "the ground state's order (spins opposed in 2/3 of the Pa–Pa pairs at 4.55 Å and 1/3 at 8.87 Å)", "energy_meV_per_magnetic_atom": 4.7}, {"order": "spins opposed in 1/3 of the Pa–Pa pairs at 4.55 Å and 1/6 at 8.87 Å", "energy_meV_per_magnetic_atom": 10.4}]}, "ground_state": {"method": "r²SCAN+rVV10", "program": "dft", "energy_above_hull_meV_per_atom": 22}, "notes_on_the_results": {"notes": ["By their coarse meshes of k-points, the list's energies can be several meV off.", "Spins are opposed in 2/3 of the Pa–Pa pairs at 4.58 Å. The spins form (110) layers 2.3 Å apart, two up and two down.", "This is the lowest state found from seven collinear starts. The list's distances and energies, per Pa, are from rougher runs with fewer k-points, on the structure relaxed from parallel spins. With the two compared states relaxed and with the full k-points, this state lies 5.2 meV per Pa below parallel spins. The list leaves out further states, from +10.5 up.", "In its magnetic order, a distortion strains the crystal by up to 0.5% and shifts atoms by up to 0.05 Å, which is averaged out in the structure that is given. Before that averaging, 1/3 of Pa has 6 Te (2 at 3.12, 2 at 3.14 and 2 at 3.18 Å) and 2/3 has 6 Te at 3.09 to 3.18 Å.", "The ground state's band edges weren't searched for again with spin–orbit coupling, so its gap with that may be too wide.", "In r²SCAN+rVV10, a gap as narrow as this crystal's is often half the real one, or less."]}}